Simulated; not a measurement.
{"formula": "Na2Mg2RuH8", "space_group": "Pbam", "property": "refractive index and optical absorption", "method": {"name": "r²SCAN by independent particles, moved to HSE06's gap, without excitons, local fields, phonons or spin–orbit coupling", "program": "dft", "known_error": "In our tests on 54 crystals with direct gaps over 1.2 eV, it missed the refractive index measured below the gap by 3% on average, while Abbe numbers were about a quarter too high, and absorption near the edge was often only half the measured."}, "notes": ["If this gap lies between the filled and the empty d levels of Ru, excitations within that shell can absorb light far below it.", "The onsets share the error of HSE06's gap. In our tests on 13 compounds of Ru, Rh or Os without moments, to which it gave under 2.3 eV, HSE06's gap was always wider than the measured one, by 0.35 eV on average.", "The remaining notes are on the crystal's structure and ground state.", "The gap in r²SCAN is typically 20 to 30% too narrow, by our tests."], "structure": {"cell": {"a": 5.337, "b": 11.005, "c": 4.619}, "sites": [["Na", "4g", 0.0016, 0.3595, 0], ["Mg", "4h", 0.041, 0.868, 0.5], ["Ru", "2a", 0, 0, 0], ["H", "4g", 0.0394, 0.847, 0], ["H", "4h", 0.1434, 0.2808, 0.5], ["H", "8i", 0.2264, 0.0137, 0.2528]], "relaxed_in": "r²SCAN", "starting_structure": "a calculated one from the Materials Cloud three-dimensional crystals database, as copied in the data set Massive Atomic Diversity"}, "values": {"refractive_index_at_long_wavelengths": 1.89, "electronic_permittivity": 3.55, "refractive_index_at_589_nm": 1.93, "refractive_index_at_589_nm_by_polarisation": {"along a": 1.87, "along b": 1.93, "along c": 1.99}, "birefringence_at_long_wavelengths": 0.106, "birefringence_at_589_nm": 0.118, "abbe_number": 28, "onset_of_direct_absorption_at_1_per_μm_eV": 4.81, "onset_above_band_gap_eV": 0.6, "onset_of_direct_absorption_at_10_per_μm_eV": 5.61, "direct_absorption_at_589_nm_per_μm": 0, "efficiency_of_an_ideal_solar_cell_0.5_μm_thick_by_direct_absorption_percent": 0.0}, "ground_state": {"method": "r²SCAN", "program": "dft", "energy_above_hull_meV_per_atom": 0, "magnetic_order": "none"}, "notes_on_the_results": {"notes": ["Every transition is moved up by 0.94 eV, which makes the least direct gap 4.27 eV, as in HSE06. The band gap in HSE06 is 4.21 eV, and without phonons nothing is absorbed between the two.", "The transition across r²SCAN's least direct gap, at Γ, is forbidden or nearly so: its Kane energy 2|p|²/m is under 0.01 eV. The first transition at that point whose mean Kane energy is 1 eV or more lies 1.43 eV higher.", "Direct absorption that is under 1 per μm, but can still matter in a thick piece, begins at the least direct gap of 4.27 eV.", "Some polarisation reaches 1 per μm at 4.68 eV, and at 4.98 eV all of them do, a spread of 0.30 eV. By axis, it is first reached at 4.91 eV along a, 4.68 eV along b and 4.98 eV along c.", "Up to 11 eV, the mean ε₂, smoothed, has peaks of 7.1 at 7.8 eV and 6.7 at 8.5 eV."]}, "run_times": {"this_property": ["HSE06 single point with band energies (26 atoms, 24 k-points, bands at 4 k-points): 21 s on 16 vCPUs (AMD EPYC).", "r²SCAN single point with independent-particle optics, 2 runs (26 atoms, 60 k-points): 19 s (1 k-point for the optics, 48 empty bands) and 4.0 min (75 empty bands) on 4 vCPUs (AMD EPYC).", "Together these used 23 vCPU-minutes."]}}